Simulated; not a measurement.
{"formula": "Na4Au2AsP", "space_group": "Amm2", "property": "electric field gradients and quadrupole couplings", "method": {"name": "r²SCAN", "program": "dft", "known_error": "These runs use's own PAW data, which differ from the ground state's."}, "notes": ["The gradients are for atoms at rest. Vzz is the tensor's principal value of largest size. A coupling is the size of eQVzz/h, for the isotope's tabulated quadrupole moment Q (Stone, IAEA, INDC(NDS)-0833, 2021). A site's number counts its element's sites in the structure's order.", "Spin–orbit coupling is left out, which can move the gradients at and beside Au. In our tests it moved some heavy elements' by next to nothing, and Bi's in Bi₂Se₃ by over half.", "The remaining notes are on the crystal's structure and ground state.", "With spin–orbit coupling a gap in r²SCAN is usually too narrow, so it needn't be nearer the real one than the gap without."], "values": {"sites": {"Na1": {"Vzz_1e21_V_per_m2": -0.76, "asymmetry": 0.6, "isotope": "23Na", "quadrupole_coupling_size_MHz": 1.9, "highest_NQR_line_MHz": 1.01}, "Na2": {"Vzz_1e21_V_per_m2": -0.75, "asymmetry": 0.24, "isotope": "23Na", "quadrupole_coupling_size_MHz": 1.89, "highest_NQR_line_MHz": 0.953}, "Au": {"Vzz_1e21_V_per_m2": -49.1, "asymmetry": 0.46, "Vzz_axis": "along its bonds to As and P", "isotope": "197Au", "quadrupole_coupling_size_MHz": 649, "highest_NQR_line_MHz": 335}, "As": {"Vzz_1e21_V_per_m2": -8.59, "asymmetry": 0.12, "isotope": "75As", "quadrupole_coupling_size_MHz": 64.6, "highest_NQR_line_MHz": 32.4}, "P": {"Vzz_1e21_V_per_m2": -3.37, "asymmetry": 0.42}}}, "structure": {"cell": {"a": 5.741, "b": 8.718, "c": 6.989}, "sites": [["Na", "4d", 0, 0.1789, 0], ["Na", "4e", 0.5, 0.1787, 0.3002], ["Au", "4c", 0.25, 0, 0.6603], ["As", "2a", 0, 0, 0.3642], ["P", "2b", 0.5, 0, 0.9346]], "relaxed_in": "r²SCAN", "starting_structure": "a calculated one from the Open Quantum Materials Database"}, "ground_state": {"method": "r²SCAN", "program": "dft", "energy_above_hull_meV_per_atom": 0, "magnetic_order": "none"}, "notes_on_the_results": {"notes": ["By Löwdin's projections in the DFT code, Au's d orbitals hold 9.72 electrons, and dxy + dx²−y² − (dxz + dyz)/2 − dz² is +0.18, with z along the axis of Vzz. These counts move charge from anions to cations, so they compare only between sites with like neighbours, and to about 0.03 electron. A positive imbalance makes Vzz more positive, but uneven p orbitals, which aren't counted, often outweigh it.", "The gradient at Au is less sure than the known error says. Those of linear gold(I) were 11 to 38% too small, and those of square-planar gold(III) up to 1.9 mm/s off, most of all where the measured one is near zero.", "The remaining notes are on the crystal's structure and ground state.", "At its size, the gap in r²SCAN is typically 20 to 40% too narrow, by our tests, and can be under half the real one."]}, "run_times": {"this_property": ["r²SCAN single point with electric field gradients (8 atoms, 240 k-points): 17 s on 4 vCPUs (Intel Xeon).", "r²SCAN single point (8 atoms, 240 k-points): 36 s on 4 vCPUs (Intel Xeon).", "Together these used 3.5 vCPU-minutes."]}}